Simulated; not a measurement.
{"formula": "Ca6PtAu5", "space_group": "Cmmm", "property": "plasma frequency and Fermi velocity", "method": {"name": "r²SCAN", "program": "The DFT code and BoltzTraP2 26.3.1", "known_error": "In our tests on 28 metals, its plasma frequencies missed the measured ones by 13% in the median and were mostly too high, most of all in the magnets Fe and FeSn, at 1.7 and 2.6 times the measured."}, "notes": ["BoltzTraP2 interpolated the bands from 6182 irreducible k-points. The sums over the Fermi surface are at 300 K, without spin–orbit coupling. The plasma frequency is Drude's, unscreened. All electrons are taken to have one mean free path λ, which isn't calculated. Correlations that make electrons heavier are left out."], "values": {"plasma_frequency_eV": 6.14, "rms_fermi_velocity_1e5_m_per_s": 7.29, "resistivity_times_mean_free_path_1e-16_ohm_m2": 10.3, "lowest_plasma_frequency_eV": 6.1, "highest_plasma_frequency_eV": 6.17, "resistivity_times_mean_free_path_along_best_axis_1e-16_ohm_m2": 10.3, "resistivity_times_mean_free_path_along_worst_axis_1e-16_ohm_m2": 10.5}, "structure": {"cell": {"a": 5.056, "b": 15.163, "c": 7.182}, "sites": [["Ca", "4k", 0, 0, 0.243], ["Ca", "8n", 0, 0.3366, 0.2467], ["Pt", "2b", 0.5, 0, 0], ["Au", "2c", 0.5, 0, 0.5], ["Au", "4i", 0, 0.1688, 0], ["Au", "4j", 0, 0.1678, 0.5]], "relaxed_in": "r²SCAN", "starting_structure": "a calculated one from the Alexandria database"}, "ground_state": {"method": "r²SCAN", "program": "dft", "energy_above_hull_meV_per_atom": 40, "magnetic_order": "none"}, "notes_on_the_results": {"notes": ["The plasma frequency is 6.17 eV along a, 6.15 along b and 6.10 along c, with a root mean square of 6.14. On their own k-mesh, these sums have 0.62 states per eV and atom at the Fermi level.", "The resistivity times λ is 10.3 × 10⁻¹⁶ Ω m² along c, 10.3 along a and 10.5 along b, with a harmonic mean of 10.3."]}, "run_times": {"this_property": ["r²SCAN single point with band energies, 19 runs (12 atoms, 160 k-points): from 12 s (bands at 60 k-points) to 39 s (bands at 883 k-points) on 16 vCPUs (AMD EPYC), summing to 9.2 min.", "BoltzTraP2, band interpolation and Boltzmann transport, 5 runs (12 atoms, 7 bands): from 9 s (60 irreducible k-points) to 56 s (2,290 irreducible k-points) on 4 vCPUs (AMD EPYC), summing to 1.7 min.", "BoltzTraP2, band interpolation and Boltzmann transport (12 atoms, 7 bands, 6,182 irreducible k-points): 2.2 min on 32 vCPUs (AMD EPYC).", "Together these used 3.7 vCPU-hours."]}}